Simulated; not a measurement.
{"material": "amorphous Si₉₄P₆ oxide", "nominal_atomic_percent": {"O": 67.0, "P": 1.98, "Si": 31.02}, "how_its_cells_were_made": "The learned potential PET-MAD-S 1.6 cooled 6 melts of about 100 atoms (starting temperature 4200 to 4500 K) at 93 to 99 K/ps, with its pressure corrected to DFT's, to 45% of their starting temperature, and then to 300 K in a few ps. VASP, in r²SCAN+rVV10 without spin, then relaxed each glass's atoms and volume at 0 K. Springs kept the hot anions from pairing. So fast a quench leaves more disorder than a real glass has, and the composition may really crystallise or unmix.", "cell": "Number 4 of 6. One cell's values scatter about the glass's.", "atoms_in_the_cell": {"O": 67, "P": 2, "Si": 31}, "structure": {"method": "A learned potential's quench, last relaxed in r²SCAN+rVV10 by our DFT code.", "cubic_cell_side_angstrom": 11.534, "positions_angstrom": {"O": [[7.46, 6.73, 9.9], [5.48, 5.55, 6.72], [0.42, 6.07, 8.49], [3.01, 7.72, 10.42], [9.81, 4.81, 0.48], [11.43, 6.55, 10.84], [9.56, 7.54, 5.87], [4.21, 2.68, 7.62], [6.37, 3.08, 6.46], [0.84, 5.28, 1.39], [7.53, 10.63, 3.14], [0.66, 8.4, 9.37], [9.58, 1.37, 3.46], [8.04, 5.01, 6.62], [2.13, 1.5, 6.65], [9.08, 2.83, 5.5], [3.62, 10.27, 6.41], [6.59, 4.48, 8.79], [6.28, 1.67, 1.31], [7.78, 9.52, 5.59], [7.93, 3.69, 2.02], [9.56, 3.6, 8.02], [4.84, 5.95, 4.2], [0.93, 9.48, 3.75], [4.72, 1.09, 5.64], [4.15, 3.53, 5.03], [0.14, 3.68, 9.54], [8.18, 2.03, 11.25], [6.95, 11.39, 11.16], [0.6, 0.17, 10.74], [10.62, 1.28, 0.99], [9.63, 10.92, 10.91], [11.26, 1.87, 7.37], [0.23, 6.99, 4.65], [0.46, 11.4, 5.52], [10.48, 7.09, 1.64], [10.01, 10.59, 2.29], [7.71, 7.9, 7.6], [4.81, 7.94, 6.12], [2.86, 4.72, 3.04], [8.8, 8.38, 3.13], [2.0, 3.86, 7.86], [5.71, 1.92, 10.39], [9.89, 7.48, 9.07], [3.3, 6.04, 0.84], [8.0, 6.27, 1.65], [7.02, 7.07, 5.15], [10.54, 5.03, 5.98], [2.42, 8.11, 5.32], [2.84, 8.3, 7.9], [7.85, 0.45, 5.35], [7.09, 4.69, 11.34], [2.36, 5.2, 10.08], [4.94, 5.91, 10.3], [8.13, 9.4, 0.85], [7.03, 2.22, 3.82], [5.5, 10.52, 4.62], [0.84, 11.19, 8.11], [9.51, 5.94, 3.78], [0.54, 0.46, 3.02], [5.33, 3.8, 2.65], [2.85, 11.3, 4.19], [2.54, 10.25, 9.77], [8.01, 9.3, 9.78], [2.37, 1.47, 9.23], [10.24, 1.61, 9.77], [2.02, 7.24, 2.8]], "P": [[11.33, 7.13, 9.44], [6.8, 1.49, 11.28]], "Si": [[8.22, 4.81, 0.93], [4.32, 4.47, 3.72], [9.14, 6.93, 2.56], [0.73, 0.7, 6.87], [7.12, 10.68, 4.7], [11.01, 5.86, 0.76], [4.87, 2.59, 6.14], [8.02, 8.0, 6.02], [3.44, 6.2, 10.78], [8.62, 9.78, 2.33], [2.69, 2.37, 7.91], [3.42, 8.67, 6.44], [6.48, 5.44, 10.07], [1.6, 0.03, 9.51], [8.15, 10.33, 11.04], [5.51, 6.63, 5.51], [10.36, 6.37, 5.09], [4.15, 11.21, 5.19], [1.27, 4.69, 9.02], [1.39, 7.97, 4.1], [6.61, 4.51, 7.2], [8.4, 1.74, 4.52], [10.59, 0.68, 11.02], [2.33, 8.71, 9.36], [2.25, 5.82, 2.04], [6.61, 2.83, 2.38], [10.68, 2.67, 8.69], [8.22, 7.88, 9.1], [9.33, 4.06, 6.49], [10.56, 0.58, 2.45], [1.23, 11.04, 4.12]]}}, "density": {"method": "The volume that VASP's r²SCAN+rVV10 gave after the learned potential's quench.", "known_error": "It was 4% from the measured density (root mean square) in 45 oxide glasses and dense films.", "g_per_cm3": 2.17}, "thermal_conductivity": {"method": "Calculated by the harmonic theory of Allen and Feldman, in r²SCAN+rVV10 without spin, by our plane-wave PAW DFT code. That relaxed the cell's atoms again at its volume, to 0.003 eV/Å, and found its force constants by perturbation theory, at 500 eV and Γ. They were interpolated to 4×4×4 wavevectors, with the long-ranged forces of the Born charges. A mode's diffusivity sums its couplings to the others by the heat flux, and we gave that sum's delta function a Gaussian's standard deviation of 1.5 meV, which is four spacings of the lower half of the modes. The modes have Bose–Einstein statistics, and the structure is frozen at every temperature. Anharmonicity, the long free paths of sound waves, any electrons' heat and a film's interfaces are left out.", "known_error": "It usually reads low, and it failed its check on films. For about 55 bulk oxide glasses at room temperature, it gave a median 0.8 of the measured value, and 0.65 to 1.1 for eight in ten. About a quarter of those were measured as diffusivities, which we multiplied by our own heat capacities. For 19 oxide and nitride films the median was 0.8 too, but that range was 0.5 to 1.6, and it predicted the changes between one laboratory's films no better than assuming none. In–Zn and In–Ga–Zn oxides read 0.45 to 0.75, and no oxide of Hf or Zr could be checked. Other temperatures are nearly unchecked, and the cold values can be much lower still, as Si₃N₄'s was at 100 K.", "at_300_k_w_per_m_k": 0.941, "along_x_y_and_z_at_300_k_w_per_m_k": [0.986, 0.935, 0.9], "by_temperature_w_per_m_k": {"100 K": 0.464, "150 K": 0.65, "200 K": 0.779, "250 K": 0.872, "300 K": 0.941, "400 K": 1.03, "500 K": 1.09, "600 K": 1.13}}, "dielectric_response": {"method": "Perturbation theory in r²SCAN+rVV10 by our DFT code, on a shifted 2×2×2 mesh, with the ions' part from the harmonic modes at Γ. One soft mode can dominate that part in a cell.", "known_error": "These weren't themselves checked against measurements. In 356 oxide cells both constants were a median 2% above those of a method in VASP, whose static constant erred by about 25% against measured oxides. That one was 1.6 to 1.8 times too high for five of nine films with much La or Zr, and only 0.4 to 0.6 of the four highest measured constants, those of Nb₂O₅, SrTa₂O₆, LaLuO₃ and a bismuth borate.", "electronic_dielectric_constant": 2.11, "static_dielectric_constant": 3.92, "mean_born_charges_e": {"O": -1.6, "P": 3.4, "Si": 3.24}}, "run_times": ["r²SCAN+rVV10 relaxation, perturbation theory with a field and Allen–Feldman sums in our DFT code (100 atoms): 384 s on 16 vCPUs (AMD EPYC)."]}